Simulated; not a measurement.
{"formula": "Cd2(AsO4)F", "space_group": "C2/c", "property": "Bader charges", "method": {"name": "r²SCAN, with Bader's analysis of the density", "program": "our DFT code", "known_error": "In our tests on over 100 crystals, our DFT code's and VASP's mean charges of an element differed by 0.01 e in the median, and by about 0.3 e at most, in perchlorates, where our DFT code's match a calculation with all the electrons."}, "notes": ["A Bader charge is not an oxidation state: in a salt it's usually smaller, and in an alloy it also counts how the atoms share the space.", "Our own script averages the atoms' charges, and gives any maximum of the density on a bond between two like atoms of a non-metal or metalloid to those atoms.", "The remaining notes are on the crystal's structure and ground state.", "The gap in r²SCAN is typically 20 to 30% too narrow, by our tests."], "values": {"mean_charges_e": {"Cd": 1.44, "As": 2.84, "O": -1.24, "F": -0.78}, "mean_basin_volumes_Å3": {"Cd": 15.1, "As": 7.7, "O": 15.4, "F": 14.2}}, "structure": {"cell": {"a": 14.292, "b": 6.872, "c": 10.762, "beta": 120.62}, "sites": [["Cd", "8f", 0.0513, 0.2413, 0.4893], ["Cd", "8f", 0.153, 0.395, 0.8478], ["As", "8f", 0.1771, 0.0929, 0.3073], ["O", "8f", 0.0824, 0.0332, 0.1365], ["O", "8f", 0.1305, 0.2872, 0.3565], ["O", "8f", 0.1937, 0.0879, 0.9228], ["O", "8f", 0.2049, 0.3508, 0.6846], ["F", "8f", 0.0114, 0.4156, 0.8894]], "relaxed_in": "r²SCAN", "starting_structure": "a measured one from the Crystallography Open Database"}, "ground_state": {"method": "r²SCAN", "program": "our DFT code", "energy_above_hull_meV_per_atom": 0, "magnetic_order": "none"}, "run_times": {"this_property": ["Our DFT code, r²SCAN single point with Bader charges (32 atoms, 100 k-points): 24 s on 16 vCPUs (AMD EPYC)."]}}